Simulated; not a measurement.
{"formula": "Ag2InAlO4", "space_group": "P-3m1", "property": "point defect", "of": {"defect": "Mg on Al's site"}, "method": {"name": "HSE06 supercell at one k-point, with the atoms held where r²SCAN left them after a search in PBEsol, and corrected for its size", "program": "VASP 6.6.1, with our DFT code for the band gap and the permittivities, and pydefect 0.10.1 for the correction", "known_error": "Only two deep acceptors' levels were checked, which were 0.06 and 0.13 eV deeper than measured; it binds localised holes less deeply than our study in r²SCAN, by up to 2 eV in the widest gaps."}, "notes": ["Charges from +1 to −1 were calculated, in a supercell of 96 atoms whose images lie 10.6 Å apart. There, at one mean-value k-point, away from Γ, VASP relaxed eight defect structures with PBEsol, and then, with r²SCAN, the best at each charge that the defect held. A relaxation stops, often at its first step in the second functional, once it is predicted to gain under 4 meV more in the first or 8 meV in the second, and that gain is counted. One that runs out of steps may have up to 50 meV left. The size correction (after Kumagai and Oba) uses a static permittivity of 7.8 to 10.8 by axis.", "Only the nearest neighbours are listed, so longer bonds may be left out.", "The remaining notes are on the crystal's structure and ground state.", "r²SCAN puts Cu's and Ag's filled d levels too high, so such a compound's gap is typically 0.8 to 1.5 eV too narrow, and can close."], "caution": "Some of these results are doubtful; see the notes after them.", "values": {"host_band_gap_eV": 2.04, "stable_charges": [0, -1], "further_charges_may_be_stable": true, "transition_levels": [{"charges": "0/-1", "above_valence_band_eV": null, "below_conduction_band_eV": null}]}, "structure": {"cell": {"a": 3.071, "c": 12.557}, "sites": [["Ag", "2d", "1/3", "2/3", 0.2604], ["In", "1a", 0, 0, 0], ["Al", "1b", 0, 0, 0.5], ["O", "2d", "1/3", "2/3", 0.094], ["O", "2d", "1/3", "2/3", 0.4279]], "relaxed_in": "r²SCAN", "starting_structure": "a calculated one from the Open Quantum Materials Database"}, "ground_state": {"method": "r²SCAN", "program": "our DFT code", "energy_above_hull_meV_per_atom": 96, "magnetic_order": "none"}, "notes_on_the_results": {"notes": ["VASP then ran HSE06 on three of the defect's structures and on the perfect cell, with the atoms held. Those are the states that were stable in r²SCAN or might become so, and the hybrid hasn't tested any other charge. The valence-band top is the perfect cell's highest level, moved by r²SCAN's step from its k-point to the true top, and the gap of 2.0 eV is HSE06's by our DFT code.", "A carrier is widely spread in the hybrid. In so small a cell its exchange with itself and the size correction then make its level too deep, so that isn't settled. In our tests such acceptors came out 0.15 to 0.35 eV deeper than measured.", "As the Fermi level rises through the gap, the defect's charge goes from 0 to −1. (0/−1) isn't settled, and came out 0.35 eV above the valence-band top and 1.69 eV below the conduction-band bottom. No positive state was found to be stable in the gap (but no starting structure put a second hole into the first one's distortion).", "Counting from the valence-band top, the study from r²SCAN's energies, in the same gap, has (0/−1) at 0.46 eV. That study's energy at a charge of 0 isn't plain r²SCAN's, whose self-interaction tends to spread a carrier. The trapped hole's energy is taken from its orbital, as calculated in the same structure without that carrier.", "At a charge of −1, it has 6 O at 2.13 Å, where Al had 6 O at 1.99 Å. At a charge of 0, with one unpaired electron, it has 6 O at 2.14 Å, where Al had 6 O at 1.99 Å.", "At a charge of 0 a carrier has a wide orbital, which in so small a cell gains up to 0.11 eV too much by exchange with itself, so it may be bound that much less. With self-interaction taken out, the study in r²SCAN traps a hole 0.46 eV from the valence-band top, at a charge of 0. Methods can differ by half an eV or more on such a carrier, even on one structure."]}, "run_times": {"this_property": ["Our DFT code, r²SCAN single point (8 atoms, 144 k-points): 8 s on 4 vCPUs (Intel Xeon).", "Our DFT code, HSE06 single point with band energies (8 atoms, 225 k-points, bands at 2 k-points): 27 s on 16 vCPUs (AMD EPYC).", "Our DFT code, r²SCAN single point with band energies (8 atoms, 225 k-points, bands at 4 k-points): 9 s on 4 vCPUs (Intel Xeon).", "Our DFT code, r²SCAN DFPT Γ-point phonons, permittivity and Born charges with their ground state (8 atoms, 225 k-points, further k-points of its own for the field's response): 31 s on 16 vCPUs (AMD EPYC).", "pydefect, finite-size charge corrections, 11 runs: 2 to 3 s each on 4 vCPUs, summing to 31 s.", "Its runs, timed or not, include those on the perfect crystal, and the semilocal search for the defect's structures."]}}